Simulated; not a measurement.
{"formula": "Sr2InTaO6", "space_group": "P2_1/c", "property": "Seebeck coefficient against doping and temperature", "of": {"carriers": "electrons"}, "method": {"name": "Boltzmann equation at a constant relaxation time, on HSE06's bands with spin–orbit coupling, as our own script fitted them to its levels and r²SCAN's", "program": "The DFT code and BoltzTraP2 26.3.1", "known_error": "In our only tests with gaps over 1 eV in r²SCAN, on three oxides and TiCoSb, whose gaps reach 2.2 eV, it fell short of all 14 measured coefficients, typically by a third. Our checks add no k-points between the lines that a note describes, so a value can occasionally be off by several times what they show, above all where many bands cross near an edge, as in a supercell."}, "notes": ["Each mass is that of one parabolic band with as many electrons and the same conductivity or Seebeck coefficient.", "The values without an axis are for grains of all orientations side by side. In so low a symmetry the axes are the conductivity's principal ones, which are found anew at each doping and temperature.", "While one sign of carrier conducts, the coefficient depends on how the relaxation time changes with energy, and not on its length. The second set of values has scattering in proportion to the density of states, which in doped crystals missed measurements by more, nearly always falling short, and sometimes had the wrong sign.", "The highest power factor is sought among the dopings of 10¹⁷ to 10²¹ per cm³ that give the coefficient the carriers' own sign, and leave the Fermi level within 0.5 eV of the gap.", "Doping only moves the Fermi level in the static crystal's bands, which is crude at 10²¹ per cm³. Phonon drag and polarons are left out, and whether the crystal can be so doped or so heated isn't calculated.", "The remaining notes are on the crystal's structure and ground state.", "In a wide-gap oxide of Ti, V, Nb, Ta, Mo or W, the gap in r²SCAN is typically 0 to 15% below the measured edge of absorption, by our tests."], "values": {"net_doping_per_cm3": [1e+18, 1e+19, 1e+20, 1e+21], "seebeck_coefficient_microvolt_per_K": {"300 K": [-507, -314, -150, -49], "600 K": [-630, -433, -245, -96], "900 K": [-705, -507, -313, -139]}, "seebeck_coefficient_with_scattering_by_density_of_states_microvolt_per_K": {"300 K": [-416, -225, -75, 21], "600 K": [-534, -337, -153, -6], "900 K": [-614, -416, -222, -49]}, "seebeck_coefficient_by_axis_microvolt_per_K": {"best conducting": {"300 K": [-505, -312, -149, -53], "600 K": [-630, -433, -246, -99], "900 K": [-706, -508, -313, -139]}, "second": {"300 K": [-504, -312, -148, -48], "600 K": [-629, -432, -244, -97], "900 K": [-706, -508, -314, -142]}, "third": {"300 K": [-511, -318, -153, -45], "600 K": [-631, -434, -245, -93], "900 K": [-704, -506, -311, -136]}}, "conductivity_over_relaxation_time_1e18_per_ohm_m_s": {"300 K": [0.035, 0.35, 3.3, 20], "600 K": [0.026, 0.26, 2.4, 15], "900 K": [0.016, 0.16, 1.5, 11]}, "conductivity_over_relaxation_time_by_axis_1e18_per_ohm_m_s": {"best conducting": {"300 K": [0.039, 0.39, 3.6, 23], "600 K": [0.029, 0.28, 2.7, 17], "900 K": [0.018, 0.17, 1.7, 12]}, "second": {"300 K": [0.036, 0.36, 3.3, 20], "600 K": [0.026, 0.26, 2.4, 15], "900 K": [0.016, 0.16, 1.5, 11]}, "third": {"300 K": [0.03, 0.3, 2.9, 18], "600 K": [0.023, 0.23, 2.1, 13], "900 K": [0.014, 0.14, 1.3, 9.4]}}, "fermi_level_above_the_conduction_band_bottom_eV": {"300 K": [-0.08, -0.02, 0.06, 0.21], "600 K": [-0.24, -0.12, 0.01, 0.17], "900 K": [-0.45, -0.27, -0.08, 0.12]}, "conductivity_mass_in_electron_masses": {"300 K": [0.8, 0.81, 0.86, 1.4], "600 K": [1.1, 1.1, 1.2, 1.8], "900 K": [1.8, 1.8, 1.9, 2.6]}, "seebeck_mass_in_electron_masses": {"300 K": [1.1, 1.1, 1.3, 1.6], "600 K": [1.4, 1.4, 1.5, 1.7], "900 K": [1.7, 1.7, 1.7, 1.8]}, "highest_power_factor_over_relaxation_time_1e10_W_per_m_K2_s": {"300 K": 7.7, "600 K": 18, "900 K": 22}, "doping_at_that_power_factor_per_cm3": {"300 K": 2e+20, "600 K": 3e+20, "900 K": 6e+20}, "seebeck_coefficient_at_that_power_factor_microvolt_per_K": {"300 K": -116, "600 K": -158, "900 K": -179}, "gap_of_these_bands_eV": 5.81}, "structure": {"cell": {"a": 5.735, "b": 5.766, "c": 9.933, "beta": 125.19}, "sites": [["Sr", "4e", 0.2555, 0.0292, 0.7496], ["In", "2a", 0, 0, 0], ["Ta", "2d", 0.5, 0, 0.5], ["O", "4e", 0.1913, 0.0158, 0.2606], ["O", "4e", 0.2623, 0.7064, 0.0352], ["O", "4e", 0.3327, 0.2264, 0.0375]], "relaxed_in": "r²SCAN", "starting_structure": "a measured one from the Crystallography Open Database"}, "ground_state": {"method": "r²SCAN", "program": "dft", "energy_above_hull_meV_per_atom": 0, "magnetic_order": "none"}, "notes_on_the_results": {"notes": ["The bands are r²SCAN's, corrected by a fit to HSE06's own levels at 50 k-points. Near the edges the fit misses a point that is left out of it by about 10 meV, on average.", "The bands have a gap of 5.81 eV, against a gap of 4.76 eV in r²SCAN with spin–orbit coupling.", "Within 0.3 eV of their bottom, the conduction bands have minima at Γ (one valley), at the zone-boundary point k = (0.5, 0.5, −0.5) (one valley, 0.04 eV higher), at the zone-boundary point k = (0.5, 0.5, −0.5) (one valley, 0.09 eV higher) and at the zone-boundary point k = (0.5, 0, 0) (one valley, 0.24 eV higher). Here k is in the reciprocal axes of the conventional cell. Valleys with a barrier of under 15 meV between them count as one. Where two bands cross, the interpolation can make the crossing look like a valley.", "The sums count the calculated bands' states within 1.2 eV of the band edges, with BoltzTraP2's limit on the Fermi function's argument (fd._FD_XMAX) set to 60. For the second set, our script finds the mean squared velocity at each energy in bins of 0.005 meV, on up to eight randomly shifted k-meshes.", "BoltzTraP2 interpolated the bands from 753 k-points that symmetry leaves distinct, and misses further points near the edges by about 2 meV. The crystal's lattice planes lie up to 8.1 Å apart, so each k-point near a band edge was put on a line of 12 across the zone, at right angles to those planes. As a check, the sums were repeated with lines of half as many, and with a Fourier series that is smoother from one line to the next, each time with other random shifts. That changes the given tables of Seebeck coefficients and conductivities by 1% or less, with a coefficient's size taken as at least 86 μV/K and at most 500."]}, "run_times": {"this_property": ["r²SCAN+SOC single point with band energies, 8 runs (20 atoms, 36 k-points): from 13 s (bands at 8 k-points) to 53 s (bands at 76 k-points) on 16 vCPUs, summing to 4.4 min.", "Gaussian-process model of a hybrid's correction to the bands, 4 runs: 1 to 3 s each on 4 vCPUs (AMD EPYC), summing to 9 s.", "HSE06+SOC single point with band energies, 4 runs (20 atoms, 18 k-points, light settings): from 65 s (bands at 9 k-points) to 75 s (bands at 12 k-points) on 32 vCPUs (AMD EPYC), summing to 4.8 min.", "r²SCAN+SOC single point with band energies, 6 runs (20 atoms, 36 k-points): from 1.8 min to 3.3 min (both of those: bands at 84 k-points) on 16 vCPUs (Intel Xeon), summing to 15 min.", "BoltzTraP2, band interpolation and Boltzmann transport, 3 runs (20 atoms, 23 bands): from 48 s (753 irreducible k-points) to 52 s (411 irreducible k-points) on 4 vCPUs (Intel Xeon), summing to 2.5 min.", "BoltzTraP2, band interpolation and search for valleys (20 atoms, 23 bands, 253 irreducible k-points): 4 s on 4 vCPUs (Intel Xeon).", "Together these used 7.8 vCPU-hours."]}}